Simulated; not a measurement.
{"formula": "PuPd5", "space_group": "Cmmm", "property": "optical response and colour of a metal", "method": {"name": "r²SCAN", "program": "dft", "known_error": "In our tests on 21 metals, its reflectance near 633 nm missed the measured one by 4 percentage points in the median, but by 19 to 28 in copper, TiN and AuAl₂, and in an earlier test by 38 in VN."}, "notes": ["The spectrum is that of independent particles, without local fields or spin–orbit coupling. The free electrons' damping isn't calculated, but taken as 0.1 eV. The transitions between bands are smeared by 0.1 eV, and their lifetimes, which would smooth peaks and dips, are left out.", "A reflectance is a flat surface's at normal incidence, and the colour is that of its mirror reflection in daylight. They and ε are means over polarisations. The film is free-standing and has that mean ε, and the sunlight is AM1.5G. The sphere is far smaller than the wavelength, and a value for a range is a mean over photon energy.", "These are the figures of the magnetic order that is given, and can change much with that order. The plasma energy and colour can be far off if the moments are false. Correlation, which makes the electrons of a narrow f band heavier, is left out, so the real plasma energies are probably lower. r²SCAN misplaces the f levels of Pu, so the transitions from or to them are unreliable.", "The lowest plasmon is taken as the first energy at which ε₁ rises through zero with an ε₂ under 2, or under 5 if that zero is sharp. The strongest peak of energy loss can lie far higher. Over 8 eV ε₁ often grazes zero, so the plasmon can be many eV wide, and another zero could have counted. Its energy hasn't been tested against measurement.", "The remaining notes are on the crystal's structure and ground state.", "A partly filled 5f shell has several states in r²SCAN, and a calculation can end in one that is up to 0.1 eV per atom above the lowest, with another gap and another ranking of the magnetic orders. In our tests, r²SCAN's volumes for metals with moments on plutonium ran from 6% too small to 10% too large.", "The ground state's moments on plutonium are the spins alone, without the orbital moments that spin–orbit coupling brings. The real moments on plutonium, and their order, may be quite different, and in many such metals they vanish.", "DFT can miss strong correlation in the 5f bands of plutonium, so the real states at the Fermi level may be quite different.", "r²SCAN can give a metal moments that are too large, or that the real one lacks, and can choose the wrong order."], "caution": "The crystal's structure or ground state is in some doubt; see the notes after the results.", "structure": {"cell": {"a": 4.127, "b": 11.792, "c": 4.1}, "sites": [["Pu", "2a", 0, 0, 0], ["Pd", "2c", 0.5, 0, 0.5], ["Pd", "4i", 0, 0.332, 0], ["Pd", "4j", 0, 0.1688, 0.5]], "relaxed_in": "r²SCAN", "starting_structure": "a calculated one from the Alexandria database"}, "values": {"unscreened_plasma_energy_of_free_electrons_eV": 3.7, "least_unscreened_plasma_energy_over_polarisations_eV": 3.28, "polarisation_of_plasmon_and_onset": "along a", "lowest_plasmon_eV": 9.69, "interband_onset_eV": null, "reflectance_percent": {"450 nm": 51, "550 nm": 51, "633 nm": 54, "650 nm": 55}, "permittivity_at_633_nm": {"ε1": 0.68, "ε2": 21}, "interband_ε2": {"0.5 eV": 59, "0.75 eV": 33, "1 eV": 29, "1.25 eV": 29, "1.5 eV": 28, "2 eV": 20, "3 eV": 17, "5 eV": 9.5}, "colour_CIELAB": {"L*": 77, "a*": 2, "b*": 0, "C*": 2}, "sunlight_absorbed_by_an_opaque_piece_percent": 43, "daylight_through_a_10_nm_film_percent": 23, "width_of_hyperbolic_range_eV": 0.0, "absorption_of_a_small_sphere_in_water_um2_per_um3": {"400 to 700 nm": 13, "700 to 1350 nm": 4.7}, "mean_interband_ε2_from_800_to_2500_nm": 34}, "ground_state": {"method": "r²SCAN", "program": "dft", "energy_above_hull_meV_per_atom": 0, "magnetic_order": "ferromagnetic", "kind_of_order_is_decided_in_this_method": false}, "notes_on_the_results": {"notes": ["The free electrons' plasma energy is 3.70 eV (4.0 along a, 3.3 along b and 3.8 along c). The plasmon is given for light polarised along a, where the crystal conducts best. That polarisation's ε₁ first rises through zero at 1.17 eV, but with an ε₂ of 23 that is too damped to count as a plasmon. The lowest zero that is sharp, or has little loss, is the plasmon at 9.69 eV.", "For light polarised along a, the ε₂ of the transitions between bands is already over 1 at 0.3 eV, the lowest energy that is looked at, so no onset is given. A clear window, in which it stays under 1 just above the plasmon, is looked for only where the plasmon lies under 5 eV.", "At 633 nm, by axis, ε is 1.2 + 21i along a, 2.4 + 20i along b and −1.5 + 20i along c. Depending on the polarisation, it reflects 53% along a, 52% along b and 55% along c, a contrast of 3 points.", "The absorption of a small sphere of it in water has no strong, clear peak between 0.5 and 5 eV, but rises to 56 μm² per μm³ by 5 eV. The sphere's plasmon needs ε₁ near −3.5 and a small ε₂.", "From 2.51 eV to 3.39 eV, ε₁ is negative for one polarisation and positive for another, and that is the widest of several such stretches. But to count as hyperbolic it has to be larger in size than ε₂ in both, and no such range is 0.05 eV wide. Within that stretch it comes nearest at 3.10 eV, where ε is 1.0 + 15i along a, −1.3 + 20i along b and −0.19 + 15i along c.", "The remaining notes are on the crystal's structure and ground state.", "Spin–orbit coupling takes the ground state's density of states at the Fermi level from 0.63 to 0.42 per eV per atom. So large a change may come from a sharp peak, and is then unreliable.", "Its orders lie further apart than couplings of spins could put them, mostly by their fillings of the 5f orbitals, so the order is in doubt."]}, "run_times": {"this_property": ["r²SCAN single point with independent-particle optics (6 atoms, 864 k-points, 68 empty bands, k·p interpolation between the k-points, spin-polarised): 19 min on 16 vCPUs (Intel Xeon)."]}}